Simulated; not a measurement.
{"formula": "KCuZrSe3", "space_group": "Cmcm", "property": "Seebeck coefficient against doping and temperature", "of": {"carriers": "holes"}, "method": {"name": "Boltzmann equation at a constant relaxation time, on r²SCAN's bands with spin–orbit coupling", "program": "The DFT code and BoltzTraP2 26.3.1", "known_error": "In our tests on 18 doped crystals with gaps under 1 eV in r²SCAN, it missed 76 measured coefficients by 24 μV/K in the median, and nine in ten by under 100. Our checks add no k-points between the lines that a note describes, so a value can occasionally be off by several times what they show, above all where many bands cross near an edge, as in a supercell."}, "notes": ["The undoped values hang on the gap, and the coefficient above all on the assumption that electrons and holes have the same relaxation time. At 300 K they hold only for a perfect crystal, since a real one's defects can outnumber so few carriers.", "Each mass is that of one parabolic band with as many holes and the same conductivity or Seebeck coefficient. Those are of the holes alone, and count the undoped crystal's own among them.", "While one sign of carrier conducts, the coefficient depends on how the relaxation time changes with energy, and not on its length. The second set of values has scattering in proportion to the density of states, which in doped crystals missed measurements by more, nearly always falling short, and sometimes had the wrong sign.", "The highest power factor is sought among the dopings of 10¹⁷ to 10²¹ per cm³ that give the coefficient the carriers' own sign, and leave the Fermi level within 0.5 eV of the gap.", "Doping only moves the Fermi level in the static crystal's bands, which is crude at 10²¹ per cm³. Phonon drag and polarons are left out, and whether the crystal can be so doped or so heated isn't calculated.", "The remaining notes are on the crystal's structure and ground state.", "r²SCAN puts Cu's and Ag's filled d levels too high, so such a compound's gap is typically 0.6 to 1.1 eV too narrow, and can close."], "caution": "Some of these results are doubtful; see the notes after them.", "structure": {"cell": {"a": 3.898, "b": 14.682, "c": 10.206}, "sites": [["K", "4c", 0, 0.2519, 0.25], ["Cu", "4c", 0, 0.5328, 0.25], ["Zr", "4a", 0, 0, 0], ["Se", "4c", 0, 0.9328, 0.25], ["Se", "8f", 0, 0.3765, 0.5541]], "relaxed_in": "r²SCAN", "starting_structure": "a calculated one from the Materials Project"}, "values": {"net_doping_per_cm3": [1e+18, 1e+19, 1e+20, 1e+21], "seebeck_coefficient_microvolt_per_K": {"300 K": [473, 279, 107, 30], "600 K": [229, 347, 169, 53], "900 K": [31, 161, 208, 76]}, "seebeck_coefficient_with_scattering_by_density_of_states_microvolt_per_K": {"300 K": [412, 222, 80, -8], "600 K": [384, 310, 133, 1], "900 K": [214, 253, 167, 15]}, "seebeck_coefficient_by_axis_microvolt_per_K": {"a": {"300 K": [473, 280, 108, 17], "600 K": [158, 342, 167, 36], "900 K": [-44, 102, 198, 57]}, "b": {"300 K": [416, 220, 46, 31], "600 K": [100, 277, 106, 60], "900 K": [-51, 71, 155, 143]}, "c": {"300 K": [474, 280, 109, 51], "600 K": [488, 362, 176, 81], "900 K": [377, 364, 232, 104]}}, "conductivity_over_relaxation_time_1e18_per_ohm_m_s": {"300 K": [0.061, 0.61, 5.5, 31], "600 K": [0.12, 0.53, 4.9, 31], "900 K": [0.81, 0.95, 4.4, 30]}, "conductivity_over_relaxation_time_by_axis_1e18_per_ohm_m_s": {"a": {"300 K": [0.13, 1.3, 12, 58], "600 K": [0.28, 1.2, 10, 57], "900 K": [2.0, 2.2, 9.3, 54]}, "b": {"300 K": [0.0034, 0.031, 0.16, 0.39], "600 K": [0.0046, 0.017, 0.12, 0.37], "900 K": [0.024, 0.025, 0.09, 0.42]}, "c": {"300 K": [0.049, 0.49, 4.4, 34], "600 K": [0.077, 0.44, 4.1, 35], "900 K": [0.44, 0.65, 3.8, 34]}}, "undoped_seebeck_coefficient_microvolt_per_K": {"300 K": 150, "600 K": 45, "900 K": 13}, "undoped_seebeck_coefficient_with_scattering_by_density_of_states_microvolt_per_K": {"300 K": 650, "600 K": 332, "900 K": 206}, "undoped_seebeck_coefficient_by_axis_microvolt_per_K": {"a": {"300 K": null, "600 K": -46, "900 K": -63}, "b": {"300 K": -197, "600 K": -79, "900 K": -66}, "c": {"300 K": 818, "600 K": 492, "900 K": 377}}, "undoped_conductivity_over_relaxation_time_1e18_per_ohm_m_s": {"300 K": 0.00033, "600 K": 0.1, "900 K": 0.8}, "undoped_conductivity_over_relaxation_time_by_axis_1e18_per_ohm_m_s": {"a": {"300 K": 0.0008, "600 K": 0.25, "900 K": 2.0}, "b": {"300 K": 2.7e-05, "600 K": 0.0043, "900 K": 0.024}, "c": {"300 K": 0.00017, "600 K": 0.052, "900 K": 0.42}}, "undoped_carriers_of_each_sign_per_cm3": {"300 K": 3300000000000000.0, "600 K": 1.1e+18, "900 K": 1e+19}, "fermi_level_below_the_valence_band_top_eV": {"300 K": [-0.08, -0.01, 0.08, 0.37], "600 K": [-0.18, -0.09, 0.05, 0.36], "900 K": [-0.18, -0.15, 0.01, 0.34]}, "conductivity_mass_in_electron_masses": {"300 K": [0.46, 0.46, 0.52, 0.91], "600 K": [0.53, 0.54, 0.58, 0.92], "900 K": [0.61, 0.62, 0.65, 0.95]}, "seebeck_mass_in_electron_masses": {"300 K": [0.85, 0.86, 0.85, 0.98], "600 K": [0.81, 0.81, 0.78, 0.9], "900 K": [0.79, 0.79, 0.78, 0.87]}, "highest_power_factor_over_relaxation_time_1e10_W_per_m_K2_s": {"300 K": 6.9, "600 K": 14, "900 K": 21}, "doping_at_that_power_factor_per_cm3": {"300 K": 5e+19, "600 K": 1e+20, "900 K": 2e+20}, "seebeck_coefficient_at_that_power_factor_microvolt_per_K": {"300 K": 152, "600 K": 166, "900 K": 157}, "gap_of_these_bands_eV": 0.48}, "ground_state": {"method": "r²SCAN", "program": "dft", "energy_above_hull_meV_per_atom": 0, "magnetic_order": "none"}, "notes_on_the_results": {"notes": ["The undoped crystal's own electrons and holes change the coefficient by 10 μV/K or more up to 10¹⁹ per cm³ at 600 K and up to 10¹⁹ at 900 K, and the second set's often at heavier doping and lower temperature too. Those values hang on the gap, and on giving electrons and holes the same relaxation time. r²SCAN usually makes a gap too narrow. HSE06 gives these bands a gap of 0.96 eV.", "The bands have a gap of 0.48 eV, against a gap of 0.51 eV without spin–orbit coupling.", "Within 0.3 eV of their top, the valence bands have maxima at Γ (one valley).", "The sums count the calculated bands' states within 1.2 eV of the band edges, with BoltzTraP2's limit on the Fermi function's argument (fd._FD_XMAX) set to 60. For the second set, our script finds the mean squared velocity at each energy in bins of 0.005 meV, on up to eight randomly shifted k-meshes.", "BoltzTraP2 interpolated the bands from 457 k-points that symmetry leaves distinct, and misses further points near the edges by about 1 meV. The crystal's lattice planes lie up to 10.2 Å apart, so each k-point near a band edge was put on a line of 12 across the zone, at right angles to those planes. As a check, the sums were repeated with lines of half as many, and with a Fourier series that is smoother from one line to the next, each time with other random shifts. That changes the given tables of Seebeck coefficients and conductivities by 5% or less, with a coefficient's size taken as at least 86 μV/K and at most 500. Any that it changes by over 5%, or doesn't give, is null, as is an axis's coefficient wherever its conductivity is. So is any mass or power factor that rests on one, or itself changes by over 10%, or whose best doping isn't settled.", "The values without an axis are for grains of all orientations side by side. It can conduct under 5% as well along b as it does at best, so the coefficient there is of little use, and a few carriers of the other sign can set it."]}, "run_times": {"this_property": ["r²SCAN+SOC single point with band energies, 3 runs (12 atoms, 81 k-points): from 24 s (bands at 34 k-points) to 71 s (bands at 183 k-points) on 16 vCPUs (AMD EPYC), summing to 2.3 min.", "r²SCAN+SOC single point with band energies (12 atoms, 81 k-points, bands at 183 k-points): 95 s on 16 vCPUs (Intel Xeon).", "BoltzTraP2, band interpolation and Boltzmann transport, 3 runs (12 atoms, 12 bands): from 13 s (457 irreducible k-points) to 16 s (346 irreducible k-points) on 4 vCPUs (AMD EPYC), summing to 44 s.", "BoltzTraP2, band interpolation and search for valleys (12 atoms, 12 bands, 280 irreducible k-points): 2 s on 4 vCPUs (AMD EPYC).", "Together these used 65 vCPU-minutes."]}}